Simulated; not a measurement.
{"material": "amorphous Hf₀.₅Nb₀.₅O₁.₆₄N₀.₄₁ on GaN", "family": "amorphous insulators on GaN and silicon carbide", "design": {"channel": "GaN", "host": "Nb", "guest": "Hf", "share": 0.5, "nitrogen": 0.2}, "what": "one periodic stack of amorphous Hf₀.₅Nb₀.₅O₁.₆₄N₀.₄₁ and GaN(0001), with two interfaces", "formula": "Ga120Hf18Nb18H18N136O66", "method": "Quenched from the melt with the learned potential PET-MAD, and partly relaxed in r²SCAN with the channel's inner planes held. The barriers use this stack's line-up, HSE06 edges for the channel, and dielectric-dependent PBE0 edges for the vibrating glass. The channel is two mirrored halves, whose backs are capped with hydrogen and face each other across a gap.", "check_against_measurements": {"summary": "Barriers for holes were compared with 18 photoemission values from three groups, mostly of simple oxides on GaN. A change of insulator within one group's values was 0.63 eV off, against 1.03 eV for predicting no change, but among the metal oxides alone it was hardly better than predicting no change. Barriers for electrons failed the same check (1.6 eV off, no better than no change), and oxynitrides, the interface's own dipole and the other properties are unchecked.", "properties": {"barrier for holes": {"bar": "missed, with an error in a change of 0.63 eV, where 0.5 was allowed and predicting no change gives 1.03", "least_change_taken_as_resolved": "0.65 eV"}}, "failed": {"barrier for electrons": "an error in a change of 1.63 eV, against a bar of 0.50 and 1.60 for predicting no change"}}, "known_limit": "Against 12 measured cases on GaN and SiC, ten of this method's conduction edges were within about 0.8 eV, as often high as low. MgO's was about 3 eV too low, and that of an oxide of Al and Ti 1.5 eV too high. So a change in the barrier for electrons between insulators was no better than predicting none.", "caveats": ["By our own rule, a cell is partly crystallised if its cations' strongest Bragg peak is over half a perfect crystal's. Glassy ones have 0.15 to 0.4 of it, and some lie between.", "The hybrid's gaps of these glasses can miss those of real films by about 2 eV either way. Silica's is 9.9 eV against a measured 8.9 (Afanas'ev and Stesmans, 2000), and MgO's barriers on GaN are 2.3 eV for holes and 0.1 for electrons, against a measured 1.2 and 2.8 (Supardan and colleagues, 2019)."], "against_photoemission": "This very pair wasn't compared. In the check's HfO₂ on GaN, the barrier for holes is 0.31 eV above the median of 2 series of measurements (whose values span 1.3 eV). Nitrogen moves the valence edge, and this design may miss by another amount.", "quench_ps": 13.8, "partly_crystallised": false, "strongest_bragg_peak_of_the_cations": 0.291, "barriers_ev": {"electrons": 0.241, "holes": 0.383}, "r2scan_gap_at_one_k_point_ev": 2.252, "largest_force_left_ev_angstrom": 0.376, "structure_from_learned_potential": {"lattice_angstrom": [[9.567, 5.524, 0.0], [-9.567, 5.524, 0.0], [0.0, 0.0, 47.069]], "sites_fractional": [["Ga", 0.9994, 0.5006, 0.5935], ["Ga", 0.1656, 0.8364, 0.5945], ["Ga", 0.9973, 0.0005, 0.5974], ["Ga", 0.1623, 0.3312, 0.5982], ["Ga", 0.3308, 0.6658, 0.595], ["Ga", 0.3339, 0.1688, 0.5893], ["Ga", 0.4961, 0.5005, 0.5971], ["Ga", 0.6678, 0.8341, 0.597], ["Ga", 0.5049, 0.0055, 0.5959], ["Ga", 0.6652, 0.3353, 0.595], ["Ga", 0.8384, 0.6669, 0.5961], ["Ga", 0.8307, 0.1709, 0.5989], ["N", 0.1662, 0.6691, 0.5812], ["N", 0.337, 0.003, 0.5823], ["N", 0.165, 0.1658, 0.5829], ["N", 0.3287, 0.4961, 0.583], ["N", 0.5011, 0.836, 0.5825], ["N", 0.4984, 0.337, 0.5816], ["N", 0.6665, 0.6643, 0.5835], ["N", 0.8329, 0.0055, 0.5837], ["N", 0.6682, 0.1699, 0.5821], ["N", 0.8316, 0.5001, 0.5818], ["N", 0.9987, 0.8371, 0.5817], ["N", 0.9975, 0.3316, 0.5825], ["Ga", 0.1669, 0.6667, 0.5403], ["Ga", 0.3342, 0.999, 0.5401], ["Ga", 0.1643, 0.1665, 0.5406], ["Ga", 0.3324, 0.499, 0.5414], ["Ga", 0.5006, 0.8337, 0.5411], ["Ga", 0.5014, 0.3356, 0.54], ["Ga", 0.6668, 0.6665, 0.5416], ["Ga", 0.833, 0.0013, 0.5418], ["Ga", 0.6679, 0.1669, 0.541], ["Ga", 0.8333, 0.5005, 0.5405], ["Ga", 0.9993, 0.8339, 0.5407], ["Ga", 0.9991, 0.3321, 0.5412], ["N", 0.0, 0.5, 0.5273], ["N", 0.1667, 0.8333, 0.5273], ["N", 0.0, 0.0, 0.5273], ["N", 0.1667, 0.3333, 0.5273], ["N", 0.3333, 0.6667, 0.5273], ["N", 0.3333, 0.1667, 0.5273], ["N", 0.5, 0.5, 0.5273], ["N", 0.6667, 0.8333, 0.5273], ["N", 0.5, 0.0, 0.5273], ["N", 0.6667, 0.3333, 0.5273], ["N", 0.8333, 0.6667, 0.5273], ["N", 0.8333, 0.1667, 0.5273], ["Ga", 0.0, 0.5, 0.4857], ["Ga", 0.1667, 0.8333, 0.4857], ["Ga", 0.0, 0.0, 0.4857], ["Ga", 0.1667, 0.3333, 0.4857], ["Ga", 0.3333, 0.6667, 0.4857], ["Ga", 0.3333, 0.1667, 0.4857], ["Ga", 0.5, 0.5, 0.4857], ["Ga", 0.6667, 0.8333, 0.4857], ["Ga", 0.5, 0.0, 0.4857], ["Ga", 0.6667, 0.3333, 0.4857], ["Ga", 0.8333, 0.6667, 0.4857], ["Ga", 0.8333, 0.1667, 0.4857], ["N", 0.1667, 0.6667, 0.4721], ["N", 0.3333, 1.0, 0.4721], ["N", 0.1667, 0.1667, 0.4721], ["N", 0.3333, 0.5, 0.4721], ["N", 0.5, 0.8333, 0.4721], ["N", 0.5, 0.3333, 0.4721], ["N", 0.6667, 0.6667, 0.4721], ["N", 0.8333, 1.0, 0.4721], ["N", 0.6667, 0.1667, 0.4721], ["N", 0.8333, 0.5, 0.4721], ["N", 0.0, 0.8333, 0.4721], ["N", 1.0, 0.3333, 0.4721], ["Ga", 0.1667, 0.6667, 0.4306], ["Ga", 0.3333, 1.0, 0.4306], ["Ga", 0.1667, 0.1667, 0.4306], ["Ga", 0.3333, 0.5, 0.4306], ["Ga", 0.5, 0.8333, 0.4306], ["Ga", 0.5, 0.3333, 0.4306], ["Ga", 0.6667, 0.6667, 0.4306], ["Ga", 0.8333, 1.0, 0.4306], ["Ga", 0.6667, 0.1667, 0.4306], ["Ga", 0.8333, 0.5, 0.4306], ["Ga", 0.0, 0.8333, 0.4306], ["Ga", 1.0, 0.3333, 0.4306], ["N", 0.0, 0.5, 0.417], ["N", 0.1667, 0.8333, 0.417], ["N", 0.0, 0.0, 0.417], ["N", 0.1667, 0.3333, 0.417], ["N", 0.3333, 0.6667, 0.417], ["N", 0.3333, 0.1667, 0.417], ["N", 0.5, 0.5, 0.417], ["N", 0.6667, 0.8333, 0.417], ["N", 0.5, 0.0, 0.417], ["N", 0.6667, 0.3333, 0.417], ["N", 0.8333, 0.6667, 0.417], ["N", 0.8333, 0.1667, 0.417], ["Ga", 0.0, 0.5, 0.3754], ["Ga", 0.1667, 0.8333, 0.3754], ["Ga", 0.0, 0.0, 0.3754], ["Ga", 0.1667, 0.3333, 0.3754], ["Ga", 0.3333, 0.6667, 0.3754], ["Ga", 0.3333, 0.1667, 0.3754], ["Ga", 0.5, 0.5, 0.3754], ["Ga", 0.6667, 0.8333, 0.3754], ["Ga", 0.5, 0.0, 0.3754], ["Ga", 0.6667, 0.3333, 0.3754], ["Ga", 0.8333, 0.6667, 0.3754], ["Ga", 0.8333, 0.1667, 0.3754], ["N", 0.1667, 0.6667, 0.3618], ["N", 0.3333, 1.0, 0.3618], ["N", 0.1667, 0.1667, 0.3618], ["N", 0.3333, 0.5, 0.3618], ["N", 0.5, 0.8333, 0.3618], ["N", 0.5, 0.3333, 0.3618], ["N", 0.6667, 0.6667, 0.3618], ["N", 0.8333, 1.0, 0.3618], ["N", 0.6667, 0.1667, 0.3618], ["N", 0.8333, 0.5, 0.3618], ["N", 0.0, 0.8333, 0.3618], ["N", 1.0, 0.3333, 0.3618], ["H", 0.3333, 1.0, 0.3401], ["H", 0.1667, 0.1667, 0.3401], ["H", 0.3333, 0.5, 0.3401], ["H", 0.5, 0.8333, 0.3401], ["H", 0.6667, 0.6667, 0.3401], ["H", 0.6667, 0.1667, 0.3401], ["H", 0.8333, 0.5, 0.3401], ["H", 0.0, 0.8333, 0.3401], ["H", 1.0, 0.3333, 0.3401], ["Ga", 0.0014, 0.5017, 0.9998], ["Ga", 0.1651, 0.8338, 0.001], ["Ga", 0.0005, 0.0058, 0.0011], ["Ga", 0.1735, 0.3376, 0.9979], ["Ga", 0.3324, 0.6698, 0.999], ["Ga", 0.3293, 0.1666, 0.0051], ["Ga", 0.5039, 0.5073, 0.0008], ["Ga", 0.6667, 0.8386, 0.0004], ["Ga", 0.4985, 0.0023, 0.9999], ["Ga", 0.6637, 0.3332, 0.0004], ["Ga", 0.8351, 0.6731, 0.0005], ["Ga", 0.8345, 0.1699, 0.0003], ["N", 0.166, 0.6678, 0.0139], ["N", 0.3319, 0.9976, 0.0149], ["N", 0.1652, 0.1728, 0.0149], ["N", 0.3353, 0.5051, 0.0129], ["N", 0.4978, 0.8356, 0.0135], ["N", 0.4998, 0.3382, 0.0143], ["N", 0.6688, 0.6718, 0.0142], ["N", 0.8325, 0.0032, 0.0141], ["N", 0.6656, 0.1679, 0.0136], ["N", 0.8325, 0.5018, 0.012], ["N", 0.0009, 0.837, 0.0143], ["N", 0.0057, 0.3374, 0.0132], ["Ga", 0.1669, 0.6666, 0.0551], ["Ga", 0.3333, 0.9984, 0.056], ["Ga", 0.1655, 0.1679, 0.0559], ["Ga", 0.333, 0.5004, 0.0547], ["Ga", 0.4995, 0.8333, 0.0549], ["Ga", 0.5009, 0.335, 0.0557], ["Ga", 0.6671, 0.6676, 0.0554], ["Ga", 0.8331, 0.0003, 0.0552], ["Ga", 0.6666, 0.1664, 0.0551], ["Ga", 0.8336, 0.5004, 0.0547], ["Ga", 0.0003, 0.8339, 0.0554], ["Ga", 0.0015, 0.334, 0.0547], ["N", 0.0, 0.5, 0.0688], ["N", 0.1667, 0.8333, 0.0688], ["N", 0.0, 0.0, 0.0688], ["N", 0.1667, 0.3333, 0.0688], ["N", 0.3333, 0.6667, 0.0688], ["N", 0.3333, 0.1667, 0.0688], ["N", 0.5, 0.5, 0.0688], ["N", 0.6667, 0.8333, 0.0688], ["N", 0.5, 0.0, 0.0688], ["N", 0.6667, 0.3333, 0.0688], ["N", 0.8333, 0.6667, 0.0688], ["N", 0.8333, 0.1667, 0.0688], ["Ga", 0.0, 0.5, 0.1104], ["Ga", 0.1667, 0.8333, 0.1104], ["Ga", 0.0, 0.0, 0.1104], ["Ga", 0.1667, 0.3333, 0.1104], ["Ga", 0.3333, 0.6667, 0.1104], ["Ga", 0.3333, 0.1667, 0.1104], ["Ga", 0.5, 0.5, 0.1104], ["Ga", 0.6667, 0.8333, 0.1104], ["Ga", 0.5, 0.0, 0.1104], ["Ga", 0.6667, 0.3333, 0.1104], ["Ga", 0.8333, 0.6667, 0.1104], ["Ga", 0.8333, 0.1667, 0.1104], ["N", 0.1667, 0.6667, 0.124], ["N", 0.3333, 1.0, 0.124], ["N", 0.1667, 0.1667, 0.124], ["N", 0.3333, 0.5, 0.124], ["N", 0.5, 0.8333, 0.124], ["N", 0.5, 0.3333, 0.124], ["N", 0.6667, 0.6667, 0.124], ["N", 0.8333, 1.0, 0.124], ["N", 0.6667, 0.1667, 0.124], ["N", 0.8333, 0.5, 0.124], ["N", 0.0, 0.8333, 0.124], ["N", 1.0, 0.3333, 0.124], ["Ga", 0.1667, 0.6667, 0.1655], ["Ga", 0.3333, 1.0, 0.1655], ["Ga", 0.1667, 0.1667, 0.1655], ["Ga", 0.3333, 0.5, 0.1655], ["Ga", 0.5, 0.8333, 0.1655], ["Ga", 0.5, 0.3333, 0.1655], ["Ga", 0.6667, 0.6667, 0.1655], ["Ga", 0.8333, 1.0, 0.1655], ["Ga", 0.6667, 0.1667, 0.1655], ["Ga", 0.8333, 0.5, 0.1655], ["Ga", 0.0, 0.8333, 0.1655], ["Ga", 1.0, 0.3333, 0.1655], ["N", 0.0, 0.5, 0.1791], ["N", 0.1667, 0.8333, 0.1791], ["N", 0.0, 0.0, 0.1791], ["N", 0.1667, 0.3333, 0.1791], ["N", 0.3333, 0.6667, 0.1791], ["N", 0.3333, 0.1667, 0.1791], ["N", 0.5, 0.5, 0.1791], ["N", 0.6667, 0.8333, 0.1791], ["N", 0.5, 0.0, 0.1791], ["N", 0.6667, 0.3333, 0.1791], ["N", 0.8333, 0.6667, 0.1791], ["N", 0.8333, 0.1667, 0.1791], ["Ga", 0.0, 0.5, 0.2207], ["Ga", 0.1667, 0.8333, 0.2207], ["Ga", 0.0, 0.0, 0.2207], ["Ga", 0.1667, 0.3333, 0.2207], ["Ga", 0.3333, 0.6667, 0.2207], ["Ga", 0.3333, 0.1667, 0.2207], ["Ga", 0.5, 0.5, 0.2207], ["Ga", 0.6667, 0.8333, 0.2207], ["Ga", 0.5, 0.0, 0.2207], ["Ga", 0.6667, 0.3333, 0.2207], ["Ga", 0.8333, 0.6667, 0.2207], ["Ga", 0.8333, 0.1667, 0.2207], ["N", 0.1667, 0.6667, 0.2343], ["N", 0.3333, 1.0, 0.2343], ["N", 0.1667, 0.1667, 0.2343], ["N", 0.3333, 0.5, 0.2343], ["N", 0.5, 0.8333, 0.2343], ["N", 0.5, 0.3333, 0.2343], ["N", 0.6667, 0.6667, 0.2343], ["N", 0.8333, 1.0, 0.2343], ["N", 0.6667, 0.1667, 0.2343], ["N", 0.8333, 0.5, 0.2343], ["N", 0.0, 0.8333, 0.2343], ["N", 1.0, 0.3333, 0.2343], ["H", 0.3333, 1.0, 0.256], ["H", 0.1667, 0.1667, 0.256], ["H", 0.3333, 0.5, 0.256], ["H", 0.5, 0.8333, 0.256], ["H", 0.6667, 0.6667, 0.256], ["H", 0.6667, 0.1667, 0.256], ["H", 0.8333, 0.5, 0.256], ["H", 0.0, 0.8333, 0.256], ["H", 1.0, 0.3333, 0.256], ["O", 0.501, 0.1403, 0.9036], ["Hf", 0.0882, 0.6814, 0.6565], ["Nb", 0.5083, 0.4624, 0.6741], ["Hf", 0.5042, 0.861, 0.935], ["N", 0.1582, 0.097, 0.7137], ["O", 0.4786, 0.1672, 0.8072], ["O", 0.2813, 0.5867, 0.8061], ["O", 0.3267, 0.4612, 0.8916], ["O", 0.6293, 0.3211, 0.6327], ["O", 0.5095, 0.6789, 0.9163], ["Nb", 0.0031, 0.3413, 0.6578], ["Nb", 0.1691, 0.6723, 0.9371], ["Nb", 0.8557, 0.6741, 0.8832], ["O", 0.0145, 0.0106, 0.9629], ["N", 0.798, 0.5141, 0.7404], ["O", 0.1598, 0.9041, 0.8626], ["O", 0.1144, 0.5258, 0.68], ["O", 0.0126, 0.0531, 0.8683], ["O", 0.9244, 0.8362, 0.7454], ["Hf", 0.7924, 0.663, 0.7667], ["N", 0.6525, 0.8391, 0.9602], ["O", 0.8753, 0.0157, 0.811], ["O", 0.1291, 0.0064, 0.8159], ["O", 0.7012, 0.72, 0.7964], ["O", 0.617, 0.3006, 0.9618], ["Hf", 0.8287, 0.0215, 0.8897], ["O", 0.6676, 0.6292, 0.6802], ["O", 0.3753, 0.4471, 0.7034], ["N", 0.4956, 0.7046, 0.843], ["N", 0.0423, 0.2649, 0.691], ["N", 0.6668, 0.8264, 0.6369], ["Hf", 0.5584, 0.3415, 0.8862], ["O", 0.3399, 0.6765, 0.6333], ["O", 0.5179, 0.5365, 0.9609], ["O", 0.7726, 0.2442, 0.8122], ["Nb", 0.429, 0.4182, 0.748], ["O", 0.9983, 0.7125, 0.9096], ["N", 0.9686, 0.3764, 0.8515], ["Hf", 0.927, 0.2069, 0.823], ["O", 0.4878, 0.0752, 0.6917], ["O", 0.779, 0.4631, 0.8826], ["N", 0.2588, 0.937, 0.7212], ["O", 0.2949, 0.6711, 0.7248], ["O", 0.8532, 0.1992, 0.9624], ["O", 0.9598, 0.2122, 0.9044], ["Nb", 0.0612, 0.9031, 0.7174], ["Hf", 0.7008, 0.8485, 0.8234], ["Hf", 0.5321, 0.6153, 0.8754], ["O", 0.0012, 0.6959, 0.6947], ["O", 0.29, 0.7963, 0.6737], ["Hf", 0.0956, 0.1292, 0.6699], ["O", 0.7504, 0.0565, 0.8529], ["O", 0.3435, 0.172, 0.8663], ["O", 0.5388, 0.8625, 0.6936], ["O", 0.0418, 0.314, 0.7888], ["O", 0.2562, 0.4225, 0.753], ["O", 0.2185, 0.0066, 0.9167], ["Hf", 0.8144, 0.7975, 0.6559], ["O", 0.2956, 0.1747, 0.6674], ["Nb", 0.4568, 0.1743, 0.9433], ["N", 0.1752, 0.2995, 0.8352], ["Nb", 0.3693, 0.7611, 0.8328], ["Nb", 0.356, 0.1369, 0.704], ["N", 0.8476, 0.8481, 0.9126], ["Nb", 0.3677, 0.844, 0.7084], ["O", 0.1658, 0.8434, 0.6326], ["N", 0.1167, 0.2913, 0.6371], ["O", 0.236, 0.6497, 0.8607], ["O", 0.6563, 0.5666, 0.9029], ["O", 0.1297, 0.7995, 0.961], ["N", 0.314, 0.6848, 0.9581], ["Nb", 0.1694, 0.1264, 0.8471], ["Hf", 0.5922, 0.0921, 0.8288], ["O", 0.3114, 0.1294, 0.9671], ["Nb", 0.5222, 0.3479, 0.816], ["Hf", 0.6437, 0.2119, 0.6623], ["Nb", 0.3683, 0.4447, 0.9328], ["O", 0.5496, 0.326, 0.6849], ["O", 0.6229, 0.272, 0.8516], ["Hf", 0.0099, 0.3256, 0.9397], ["O", 0.3153, 0.8278, 0.9112], ["N", 0.4049, 0.3822, 0.7903], ["Hf", 0.4991, 0.8354, 0.6518], ["O", 0.8174, 0.2063, 0.6391], ["O", 0.005, 0.5057, 0.6328], ["O", 0.2271, 0.7987, 0.812], ["N", 0.2008, 0.355, 0.9557], ["O", 0.4693, 0.4706, 0.6364], ["N", 0.9318, 0.6585, 0.8476], ["O", 0.7428, 0.766, 0.8619], ["Nb", 0.0733, 0.8076, 0.8212], ["O", 0.8725, 0.68, 0.6353], ["O", 0.9501, 0.9185, 0.6862], ["Nb", 0.312, 0.9773, 0.8859], ["Nb", 0.2294, 0.4085, 0.7971], ["O", 0.4268, 0.9445, 0.8553], ["Hf", 0.8287, 0.4315, 0.8415], ["Nb", 0.6968, 0.7242, 0.9386], ["O", 0.109, 0.5049, 0.9114], ["Nb", 0.9045, 0.5022, 0.7137], ["O", 0.0195, 0.4557, 0.7347], ["O", 0.7044, 0.4597, 0.8062], ["O", 0.5494, 0.9111, 0.81], ["O", 0.9816, 0.9904, 0.6366], ["O", 0.6471, 0.9667, 0.9071], ["O", 0.4856, 0.0061, 0.9595], ["Hf", 0.0295, 0.8865, 0.9368], ["O", 0.8331, 0.7059, 0.9613], ["O", 0.5215, 0.4445, 0.8534], ["N", 0.4291, 0.3186, 0.9228], ["O", 0.9646, 0.7175, 0.7906], ["Hf", 0.1466, 0.4543, 0.8723], ["O", 0.8137, 0.3519, 0.6854], ["O", 0.0194, 0.5054, 0.96], ["Hf", 0.1742, 0.4533, 0.714], ["O", 0.5898, 0.5799, 0.7474], ["O", 0.4371, 0.2602, 0.7365], ["O", 0.5316, 0.0186, 0.6358]]}, "structure_after_r2scan": {"lattice_angstrom": [[9.567, 5.524, 0.0], [-9.567, 5.524, 0.0], [0.0, 0.0, 47.069]], "sites_fractional": [["Ga", 0.0003, 0.4983, 0.5948], ["Ga", 0.1634, 0.8336, 0.5955], ["Ga", 0.9969, 0.9981, 0.598], ["Ga", 0.1627, 0.3274, 0.5983], ["Ga", 0.3311, 0.6668, 0.5951], ["Ga", 0.3347, 0.1674, 0.5901], ["Ga", 0.4974, 0.4994, 0.5981], ["Ga", 0.6683, 0.8315, 0.5973], ["Ga", 0.5067, 0.0042, 0.5961], ["Ga", 0.6667, 0.3344, 0.5952], ["Ga", 0.8342, 0.6647, 0.595], ["Ga", 0.8319, 0.1692, 0.5987], ["N", 0.1653, 0.6675, 0.5815], ["N", 0.3369, 0.0007, 0.583], ["N", 0.1653, 0.1627, 0.5828], ["N", 0.3298, 0.4965, 0.5838], ["N", 0.5016, 0.8346, 0.5826], ["N", 0.4992, 0.3359, 0.582], ["N", 0.6636, 0.6622, 0.5827], ["N", 0.8334, 0.0034, 0.5837], ["N", 0.6691, 0.1689, 0.582], ["N", 0.8338, 0.4985, 0.5819], ["N", 0.9988, 0.8356, 0.5818], ["N", 0.999, 0.3303, 0.5826], ["Ga", 0.1664, 0.6665, 0.5407], ["Ga", 0.3341, 0.9986, 0.5406], ["Ga", 0.1644, 0.166, 0.5408], ["Ga", 0.3327, 0.4991, 0.5419], ["Ga", 0.5009, 0.8336, 0.5413], ["Ga", 0.5013, 0.3356, 0.5404], ["Ga", 0.6659, 0.6662, 0.5414], ["Ga", 0.8332, 0.001, 0.542], ["Ga", 0.668, 0.1669, 0.5411], ["Ga", 0.8339, 0.5002, 0.5408], ["Ga", 0.9996, 0.8341, 0.541], ["Ga", 0.9993, 0.3322, 0.5415], ["N", 0.0, 0.5, 0.5273], ["N", 0.1667, 0.8333, 0.5273], ["N", 0.0, 0.0, 0.5273], ["N", 0.1667, 0.3333, 0.5273], ["N", 0.3333, 0.6667, 0.5273], ["N", 0.3333, 0.1667, 0.5273], ["N", 0.5, 0.5, 0.5273], ["N", 0.6667, 0.8333, 0.5273], ["N", 0.5, 0.0, 0.5273], ["N", 0.6667, 0.3333, 0.5273], ["N", 0.8333, 0.6667, 0.5273], ["N", 0.8333, 0.1667, 0.5273], ["Ga", 0.0, 0.5, 0.4857], ["Ga", 0.1667, 0.8333, 0.4857], ["Ga", 0.0, 0.0, 0.4857], ["Ga", 0.1667, 0.3333, 0.4857], ["Ga", 0.3333, 0.6667, 0.4857], ["Ga", 0.3333, 0.1667, 0.4857], ["Ga", 0.5, 0.5, 0.4857], ["Ga", 0.6667, 0.8333, 0.4857], ["Ga", 0.5, 0.0, 0.4857], ["Ga", 0.6667, 0.3333, 0.4857], ["Ga", 0.8333, 0.6667, 0.4857], ["Ga", 0.8333, 0.1667, 0.4857], ["N", 0.1667, 0.6667, 0.4721], ["N", 0.3333, 1.0, 0.4721], ["N", 0.1667, 0.1667, 0.4721], ["N", 0.3333, 0.5, 0.4721], ["N", 0.5, 0.8333, 0.4721], ["N", 0.5, 0.3333, 0.4721], ["N", 0.6667, 0.6667, 0.4721], ["N", 0.8333, 1.0, 0.4721], ["N", 0.6667, 0.1667, 0.4721], ["N", 0.8333, 0.5, 0.4721], ["N", 0.0, 0.8333, 0.4721], ["N", 1.0, 0.3333, 0.4721], ["Ga", 0.1667, 0.6667, 0.4306], ["Ga", 0.3333, 1.0, 0.4306], ["Ga", 0.1667, 0.1667, 0.4306], ["Ga", 0.3333, 0.5, 0.4306], ["Ga", 0.5, 0.8333, 0.4306], ["Ga", 0.5, 0.3333, 0.4306], ["Ga", 0.6667, 0.6667, 0.4306], ["Ga", 0.8333, 1.0, 0.4306], ["Ga", 0.6667, 0.1667, 0.4306], ["Ga", 0.8333, 0.5, 0.4306], ["Ga", 0.0, 0.8333, 0.4306], ["Ga", 1.0, 0.3333, 0.4306], ["N", 0.0, 0.5, 0.417], ["N", 0.1667, 0.8333, 0.417], ["N", 0.0, 0.0, 0.417], ["N", 0.1667, 0.3333, 0.417], ["N", 0.3333, 0.6667, 0.417], ["N", 0.3333, 0.1667, 0.417], ["N", 0.5, 0.5, 0.417], ["N", 0.6667, 0.8333, 0.417], ["N", 0.5, 0.0, 0.417], ["N", 0.6667, 0.3333, 0.417], ["N", 0.8333, 0.6667, 0.417], ["N", 0.8333, 0.1667, 0.417], ["Ga", 0.0, 0.5, 0.3754], ["Ga", 0.1667, 0.8333, 0.3754], ["Ga", 0.0, 0.0, 0.3754], ["Ga", 0.1667, 0.3333, 0.3754], ["Ga", 0.3333, 0.6667, 0.3754], ["Ga", 0.3333, 0.1667, 0.3754], ["Ga", 0.5, 0.5, 0.3754], ["Ga", 0.6667, 0.8333, 0.3754], ["Ga", 0.5, 0.0, 0.3754], ["Ga", 0.6667, 0.3333, 0.3754], ["Ga", 0.8333, 0.6667, 0.3754], ["Ga", 0.8333, 0.1667, 0.3754], ["N", 0.1667, 0.6667, 0.3618], ["N", 0.3333, 1.0, 0.3618], ["N", 0.1667, 0.1667, 0.3618], ["N", 0.3333, 0.5, 0.3618], ["N", 0.5, 0.8333, 0.3618], ["N", 0.5, 0.3333, 0.3618], ["N", 0.6667, 0.6667, 0.3618], ["N", 0.8333, 1.0, 0.3618], ["N", 0.6667, 0.1667, 0.3618], ["N", 0.8333, 0.5, 0.3618], ["N", 0.0, 0.8333, 0.3618], ["N", 1.0, 0.3333, 0.3618], ["H", 0.3333, 1.0, 0.3401], ["H", 0.1667, 0.1667, 0.3401], ["H", 0.3333, 0.5, 0.3401], ["H", 0.5, 0.8333, 0.3401], ["H", 0.6667, 0.6667, 0.3401], ["H", 0.6667, 0.1667, 0.3401], ["H", 0.8333, 0.5, 0.3401], ["H", 0.0, 0.8333, 0.3401], ["H", 1.0, 0.3333, 0.3401], ["Ga", 0.0024, 0.5003, 0.9995], ["Ga", 0.1655, 0.8316, 0.0003], ["Ga", 0.001, 0.0033, 0.0005], ["Ga", 0.1743, 0.3358, 0.998], ["Ga", 0.3334, 0.6687, 0.9985], ["Ga", 0.3291, 0.1631, 0.0038], ["Ga", 0.5037, 0.5051, 0.0006], ["Ga", 0.6669, 0.8366, 0.0002], ["Ga", 0.4995, 0.0002, 0.9995], ["Ga", 0.6629, 0.3303, 0.9997], ["Ga", 0.8354, 0.6707, 0.0003], ["Ga", 0.8356, 0.168, 0.9996], ["N", 0.1667, 0.6663, 0.0137], ["N", 0.3328, 0.9957, 0.0145], ["N", 0.1662, 0.1701, 0.0145], ["N", 0.3361, 0.5038, 0.0129], ["N", 0.4985, 0.8343, 0.0134], ["N", 0.4989, 0.3351, 0.0137], ["N", 0.669, 0.6695, 0.0141], ["N", 0.8336, 0.0016, 0.0138], ["N", 0.6669, 0.1664, 0.0132], ["N", 0.8322, 0.499, 0.0118], ["N", 0.0017, 0.835, 0.0141], ["N", 0.0059, 0.3355, 0.0131], ["Ga", 0.167, 0.6666, 0.0549], ["Ga", 0.3333, 0.9982, 0.0556], ["Ga", 0.1657, 0.1677, 0.0556], ["Ga", 0.3331, 0.5005, 0.0547], ["Ga", 0.4994, 0.8333, 0.0548], ["Ga", 0.5004, 0.3343, 0.0554], ["Ga", 0.6671, 0.6674, 0.0553], ["Ga", 0.8333, 0.0003, 0.055], ["Ga", 0.6667, 0.1662, 0.0548], ["Ga", 0.8334, 0.4999, 0.0545], ["Ga", 0.0005, 0.8338, 0.0552], ["Ga", 0.0014, 0.3337, 0.0546], ["N", 0.0, 0.5, 0.0688], ["N", 0.1667, 0.8333, 0.0688], ["N", 0.0, 0.0, 0.0688], ["N", 0.1667, 0.3333, 0.0688], ["N", 0.3333, 0.6667, 0.0688], ["N", 0.3333, 0.1667, 0.0688], ["N", 0.5, 0.5, 0.0688], ["N", 0.6667, 0.8333, 0.0688], ["N", 0.5, 0.0, 0.0688], ["N", 0.6667, 0.3333, 0.0688], ["N", 0.8333, 0.6667, 0.0688], ["N", 0.8333, 0.1667, 0.0688], ["Ga", 0.0, 0.5, 0.1104], ["Ga", 0.1667, 0.8333, 0.1104], ["Ga", 0.0, 0.0, 0.1104], ["Ga", 0.1667, 0.3333, 0.1104], ["Ga", 0.3333, 0.6667, 0.1104], ["Ga", 0.3333, 0.1667, 0.1104], ["Ga", 0.5, 0.5, 0.1104], ["Ga", 0.6667, 0.8333, 0.1104], ["Ga", 0.5, 0.0, 0.1104], ["Ga", 0.6667, 0.3333, 0.1104], ["Ga", 0.8333, 0.6667, 0.1104], ["Ga", 0.8333, 0.1667, 0.1104], ["N", 0.1667, 0.6667, 0.124], ["N", 0.3333, 1.0, 0.124], ["N", 0.1667, 0.1667, 0.124], ["N", 0.3333, 0.5, 0.124], ["N", 0.5, 0.8333, 0.124], ["N", 0.5, 0.3333, 0.124], ["N", 0.6667, 0.6667, 0.124], ["N", 0.8333, 1.0, 0.124], ["N", 0.6667, 0.1667, 0.124], ["N", 0.8333, 0.5, 0.124], ["N", 0.0, 0.8333, 0.124], ["N", 1.0, 0.3333, 0.124], ["Ga", 0.1667, 0.6667, 0.1655], ["Ga", 0.3333, 1.0, 0.1655], ["Ga", 0.1667, 0.1667, 0.1655], ["Ga", 0.3333, 0.5, 0.1655], ["Ga", 0.5, 0.8333, 0.1655], ["Ga", 0.5, 0.3333, 0.1655], ["Ga", 0.6667, 0.6667, 0.1655], ["Ga", 0.8333, 1.0, 0.1655], ["Ga", 0.6667, 0.1667, 0.1655], ["Ga", 0.8333, 0.5, 0.1655], ["Ga", 0.0, 0.8333, 0.1655], ["Ga", 1.0, 0.3333, 0.1655], ["N", 0.0, 0.5, 0.1791], ["N", 0.1667, 0.8333, 0.1791], ["N", 0.0, 0.0, 0.1791], ["N", 0.1667, 0.3333, 0.1791], ["N", 0.3333, 0.6667, 0.1791], ["N", 0.3333, 0.1667, 0.1791], ["N", 0.5, 0.5, 0.1791], ["N", 0.6667, 0.8333, 0.1791], ["N", 0.5, 0.0, 0.1791], ["N", 0.6667, 0.3333, 0.1791], ["N", 0.8333, 0.6667, 0.1791], ["N", 0.8333, 0.1667, 0.1791], ["Ga", 0.0, 0.5, 0.2207], ["Ga", 0.1667, 0.8333, 0.2207], ["Ga", 0.0, 0.0, 0.2207], ["Ga", 0.1667, 0.3333, 0.2207], ["Ga", 0.3333, 0.6667, 0.2207], ["Ga", 0.3333, 0.1667, 0.2207], ["Ga", 0.5, 0.5, 0.2207], ["Ga", 0.6667, 0.8333, 0.2207], ["Ga", 0.5, 0.0, 0.2207], ["Ga", 0.6667, 0.3333, 0.2207], ["Ga", 0.8333, 0.6667, 0.2207], ["Ga", 0.8333, 0.1667, 0.2207], ["N", 0.1667, 0.6667, 0.2343], ["N", 0.3333, 1.0, 0.2343], ["N", 0.1667, 0.1667, 0.2343], ["N", 0.3333, 0.5, 0.2343], ["N", 0.5, 0.8333, 0.2343], ["N", 0.5, 0.3333, 0.2343], ["N", 0.6667, 0.6667, 0.2343], ["N", 0.8333, 1.0, 0.2343], ["N", 0.6667, 0.1667, 0.2343], ["N", 0.8333, 0.5, 0.2343], ["N", 0.0, 0.8333, 0.2343], ["N", 1.0, 0.3333, 0.2343], ["H", 0.3333, 1.0, 0.256], ["H", 0.1667, 0.1667, 0.256], ["H", 0.3333, 0.5, 0.256], ["H", 0.5, 0.8333, 0.256], ["H", 0.6667, 0.6667, 0.256], ["H", 0.6667, 0.1667, 0.256], ["H", 0.8333, 0.5, 0.256], ["H", 0.0, 0.8333, 0.256], ["H", 1.0, 0.3333, 0.256], ["O", 0.5016, 0.1366, 0.9025], ["Hf", 0.1456, 0.6781, 0.6561], ["Nb", 0.5182, 0.4554, 0.6749], ["Hf", 0.5098, 0.8604, 0.9335], ["N", 0.1746, 0.0817, 0.7141], ["O", 0.4788, 0.14, 0.8071], ["O", 0.2919, 0.5697, 0.807], ["O", 0.3292, 0.456, 0.8929], ["O", 0.6379, 0.3201, 0.6329], ["O", 0.5192, 0.6834, 0.9147], ["Nb", 0.0166, 0.3286, 0.6587], ["Nb", 0.1791, 0.6733, 0.9356], ["Nb", 0.8576, 0.6705, 0.884], ["O", 0.0163, 0.0033, 0.9624], ["N", 0.8149, 0.5156, 0.7364], ["O", 0.166, 0.8495, 0.8611], ["O", 0.1496, 0.5123, 0.6796], ["O", 0.0287, 0.0297, 0.8747], ["O", 0.9671, 0.8228, 0.7495], ["Hf", 0.8185, 0.6483, 0.7678], ["N", 0.6521, 0.8335, 0.9603], ["O", 0.9347, 0.0296, 0.8216], ["O", 0.1161, 0.9532, 0.8138], ["O", 0.7579, 0.7456, 0.7969], ["O", 0.6142, 0.2925, 0.9613], ["Hf", 0.8412, 0.0212, 0.8902], ["O", 0.6702, 0.6253, 0.6819], ["O", 0.3905, 0.4324, 0.7062], ["N", 0.517, 0.7071, 0.8408], ["N", 0.0549, 0.2494, 0.6917], ["N", 0.6668, 0.8207, 0.6371], ["Hf", 0.5776, 0.3439, 0.8879], ["O", 0.3326, 0.692, 0.6337], ["O", 0.5183, 0.5318, 0.9607], ["O", 0.7717, 0.2439, 0.8126], ["Nb", 0.4391, 0.4003, 0.7507], ["O", 0.0009, 0.7064, 0.9101], ["N", 0.9796, 0.3881, 0.848], ["Hf", 0.93, 0.2156, 0.8226], ["O", 0.5088, 0.0746, 0.6914], ["O", 0.7891, 0.4588, 0.8828], ["N", 0.2854, 0.9295, 0.7213], ["O", 0.323, 0.6623, 0.7257], ["O", 0.8595, 0.1924, 0.9615], ["O", 0.9827, 0.2266, 0.9013], ["Nb", 0.0847, 0.887, 0.7177], ["Hf", 0.7242, 0.8503, 0.8243], ["Hf", 0.532, 0.6072, 0.8747], ["O", 0.0403, 0.6896, 0.6934], ["O", 0.3253, 0.7985, 0.6777], ["Hf", 0.1075, 0.1132, 0.6712], ["O", 0.7667, 0.0569, 0.8537], ["O", 0.3157, 0.1292, 0.8566], ["O", 0.571, 0.8712, 0.6948], ["O", 0.0428, 0.2957, 0.7875], ["O", 0.2685, 0.4127, 0.7546], ["O", 0.2215, 0.9963, 0.9137], ["Hf", 0.816, 0.7914, 0.6566], ["O", 0.312, 0.1708, 0.6681], ["Nb", 0.455, 0.1646, 0.9422], ["N", 0.1616, 0.2831, 0.8376], ["Nb", 0.3632, 0.7337, 0.836], ["Nb", 0.3747, 0.1301, 0.7046], ["N", 0.8501, 0.8424, 0.9134], ["Nb", 0.4029, 0.841, 0.7132], ["O", 0.1616, 0.8312, 0.6337], ["N", 0.1263, 0.2799, 0.6371], ["O", 0.2477, 0.6173, 0.8627], ["O", 0.6604, 0.5619, 0.9032], ["O", 0.1347, 0.7967, 0.9606], ["N", 0.3197, 0.6817, 0.9579], ["Nb", 0.1223, 0.0908, 0.8417], ["Hf", 0.5965, 0.0764, 0.8288], ["O", 0.3074, 0.118, 0.9659], ["Nb", 0.5021, 0.3093, 0.8196], ["Hf", 0.6593, 0.2142, 0.6623], ["Nb", 0.3691, 0.4368, 0.9328], ["O", 0.5682, 0.3251, 0.6856], ["O", 0.6204, 0.2613, 0.8524], ["Hf", 0.0161, 0.3285, 0.9401], ["O", 0.3231, 0.8203, 0.911], ["N", 0.3879, 0.345, 0.7927], ["Hf", 0.5112, 0.843, 0.6536], ["O", 0.8277, 0.2029, 0.6385], ["O", 0.0231, 0.5002, 0.6338], ["O", 0.2451, 0.779, 0.8113], ["N", 0.2013, 0.3493, 0.9562], ["O", 0.4737, 0.4698, 0.6374], ["N", 0.9221, 0.6512, 0.8477], ["O", 0.7484, 0.7631, 0.8635], ["Nb", 0.0773, 0.7714, 0.82], ["O", 0.8443, 0.6679, 0.6334], ["O", 0.9691, 0.8984, 0.6866], ["Nb", 0.3118, 0.9782, 0.881], ["Nb", 0.2307, 0.3914, 0.797], ["O", 0.4371, 0.9284, 0.8553], ["Hf", 0.8234, 0.4288, 0.8397], ["Nb", 0.6991, 0.7201, 0.9389], ["O", 0.1121, 0.5017, 0.9114], ["Nb", 0.928, 0.5006, 0.7119], ["O", 0.0374, 0.4504, 0.7341], ["O", 0.6786, 0.4364, 0.8082], ["O", 0.6059, 0.9297, 0.8074], ["O", 0.9829, 0.9833, 0.6371], ["O", 0.6678, 0.9789, 0.9089], ["O", 0.4891, 0.0012, 0.9591], ["Hf", 0.0361, 0.8834, 0.9359], ["O", 0.8337, 0.6975, 0.9612], ["O", 0.512, 0.4249, 0.8567], ["N", 0.4311, 0.3119, 0.9224], ["O", 0.9599, 0.6375, 0.7933], ["Hf", 0.1297, 0.4094, 0.8742], ["O", 0.8363, 0.348, 0.6843], ["O", 0.0227, 0.5006, 0.9601], ["Hf", 0.1895, 0.4384, 0.7151], ["O", 0.602, 0.5568, 0.755], ["O", 0.4536, 0.2487, 0.7377], ["O", 0.5419, 0.0197, 0.6356]]}, "definitions": "The barrier for holes is the channel's valence edge less the insulator's, and that for electrons is the insulator's conduction edge less the channel's. By our own rule, the glass's valence edge passes over one filled level for every 20 anions, which in oxides usually puts it 0.2 to 0.7 eV under the highest, and with nitrogen can put it further. Its conduction edge passes over up to as many empty levels that are spread over fewer than ten atoms.", "run_times": ["r²SCAN and HSE06 on the channel's crystal (4 atoms): 11 s on 16 vCPUs (Intel Xeon).", "melt, quench and vibrations of the glass with PET-MAD, 6 runs (103 atoms): 875 to 1,107 s each on 4 vCPUs (Intel Xeon).", "r²SCAN relaxation of the glass in the DFT code, 6 runs (103 atoms): 410 to 1,751 s each on 16 vCPUs (AMD EPYC, Intel Xeon).", "levels of the glass in the DFT code, once with HSE06 and twice with dielectric-dependent PBE0, 6 runs (103 atoms): 524 to 1,019 s each on 16 vCPUs (Intel Xeon).", "melt and quench of the insulator on the channel with PET-MAD, 10 runs (286 atoms): 669 to 1,629 s each on 16 vCPUs (AMD EPYC, Intel Xeon).", "r²SCAN relaxation of the stack in the DFT code, 10 runs (376 atoms): 386 to 1,459 s each on 16 vCPUs (AMD EPYC, Intel Xeon)."]}